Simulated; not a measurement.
{"formula": "Rb3IrH6", "space_group": "Fm-3m", "property": "relaxed structure and formation energy", "method": {"name": "r²SCAN", "program": "dft", "known_error": "On compounds other than oxides and halides in our tests, it missed measured formation enthalpies by 0.06 eV per atom and volumes by 1.6% on average. Its competing phases and elements may have used any of our builds. Put on one zero, their energies agreed within 0.13 meV per atom in nine of ten, but about one magnetic run in fifty ended in another state."}, "notes": ["A learned potential took the relaxation's first steps, and DFT finished it. No distortion of lower symmetry was looked for, except any that an order of spins or orbitals brings, so the crystal may be unstable against one.", "The values with spin–orbit coupling rest on a further run, with no atom moved. All the others leave it out.", "The hull is built from a list of measured and predicted phases of these elements, in the same method. Most of those were relaxed by a learned potential and then loosely by DFT, which in a few left the potential's cell as it was.", "In our tests the cohesive energies of 22 transition metals missed by 0.4 eV per atom on average, and a compound carries its elements' errors in proportion.", "The formation energy leaves out zero-point energy, which matters with so much hydrogen.", "A label such as Rb1 counts that element's sites, in the structure's order.", "The formation energy is relative to bcc Rb, fcc Ir and H₂ molecules.", "Our list of phases has no other structure of this formula, so none was compared.", "The gap in r²SCAN is typically 20 to 30% too narrow, by our tests.", "With spin–orbit coupling a gap in r²SCAN is usually too narrow, so it needn't be nearer the real one than the gap without."], "values": {"formation_energy_eV_per_atom": -0.444, "energy_above_hull_meV_per_atom": 0, "cohesive_energy_eV_per_atom": 2.78, "band_gap_eV": 3.59, "gap_is_direct": true, "least_direct_gap_eV": 3.59, "density_g_per_cm3": 4.62, "volume_Å3_per_atom": 16.35, "magnetic_order": "none", "formation_energy_with_spin_orbit_eV_per_atom": -0.443, "band_gap_with_spin_orbit_eV": 3.22, "least_direct_gap_with_spin_orbit_eV": 3.27, "dimensions_of_bonding": 3, "is_polar": false, "nearest_neighbours_Å": {"Ir–H": 1.67, "Rb–H": 2.67}, "neighbours": {"Rb1": "6 H at 2.67 Å [RbH₆ octahedron]", "Rb2": "12 H at 3.11 Å [distorted RbH₁₂ cuboctahedron]", "Ir": "6 H at 1.67 Å [IrH₆ octahedron]", "H": "1 Ir at 1.67 Å and 5 Rb (1 at 2.67 and 4 at 3.11 Å)"}, "shortest_distances_of_other_pairs_Å": {"Rb–Rb": 3.76, "Rb–Ir": 3.76}, "lowest_mixture_of_other_formulas": [{"formula": "Rb4IrH6", "space_group": "Im-3m", "share_of_atoms": 0.6, "formation_energy_eV_per_atom": -0.344, "structure_is_from": "Alexandria"}, {"formula": "Rb2IrH7", "space_group": "P2_1", "share_of_atoms": 0.273, "formation_energy_eV_per_atom": -0.373, "structure_is_from": "our own calculations"}, {"formula": "Rb3Ir2H9", "space_group": "P6_3/mmc", "share_of_atoms": 0.127, "formation_energy_eV_per_atom": -0.393, "structure_is_from": "Alexandria"}], "energy_above_that_mixture_meV_per_atom": -85}, "structure": {"cell": {"a": 8.681}, "sites": [["Rb", "4a", 0, 0, 0], ["Rb", "8c", 0.25, 0.25, 0.25], ["Ir", "4b", 0.5, 0.5, 0.5], ["H", "24e", 0.3071, 0, 0]], "relaxed_in": "r²SCAN", "before_relaxation": {"source": "a calculated one from the Alexandria database", "space_group": "Fm-3m", "cell": {"a": 8.685}, "sites": [["Rb", "4a", 0, 0, 0], ["Rb", "8c", 0.25, 0.25, 0.25], ["Ir", "4b", 0.5, 0.5, 0.5], ["H", "24e", 0.3055, 0, 0]]}}, "notes_on_the_results": {"notes": ["The relaxed crystal is itself among the listed phases, one from OQMD.", "No moments survive from a start with parallel spins.", "The band gap is direct, at X. The valence bands are as high at W, to within 0.01 eV."]}, "run_times": {"relaxation_and_ground_state": ["The learned potential PET-MAD, first guess at the structure, which DFT may not use (10 atoms): 15 s on 4 vCPUs (Intel Xeon).", "r²SCAN single point, 3 runs (10 atoms): from 2 s (4×4×4 k-mesh) to 4 s (6×6×6 k-mesh) on 4 vCPUs (AMD EPYC), summing to 9 s.", "r²SCAN relaxation (10 atoms, 4×4×4 k-mesh, 3 steps): 3 s on 4 vCPUs (AMD EPYC).", "r²SCAN single point with band energies, 3 runs (10 atoms, 4×4×4 k-mesh): from 3 s (bands at 11 k-points) to 4 s (bands at 30 k-points) on 4 vCPUs (AMD EPYC), summing to 11 s.", "r²SCAN+SOC single point with band energies (10 atoms, 4×4×4 k-mesh, bands at 10 k-points): 5 s on 4 vCPUs (AMD EPYC).", "r²SCAN+SOC single point with band energies (10 atoms, 4×4×4 k-mesh, with a search for the band edges over many further k-points): 6 s on 16 vCPUs (AMD EPYC).", "Together these used 4.5 vCPU-minutes."]}}